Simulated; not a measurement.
{"formula": "PrRh2Sn4", "space_group": "Pnma", "property": "relaxed structure and formation energy", "method": {"name": "r²SCAN", "program": "our DFT code", "known_error": "On compounds of trivalent lanthanides with 4f in the core in our tests, it missed measured volumes by 1.5% and five formation enthalpies by 0.1 eV per atom on average. Its competing phases and elements may have used any of our builds. Put on one zero, their energies agreed within 0.13 meV per atom in nine of ten, but about one magnetic run in fifty ended in another state."}, "notes": ["A learned potential took the relaxation's first steps, and DFT finished it. No distortion of lower symmetry was looked for, except any that an order of spins or orbitals brings, so the crystal may be unstable against one.", "The values with spin–orbit coupling rest on a further run, with no atom moved. All the others leave it out. The coupling's change in the states at the Fermi level is from a coarse mesh of k-points, which in our tests left it up to 0.06 per eV per atom off.", "The hull is built from a list of measured and predicted phases of these elements, in the same method. Most of those were relaxed by a learned potential and then loosely by DFT, which in a few left the potential's cell as it was.", "The states at the Fermi level are averaged over about 0.1 eV.", "A label such as Rh1 counts that element's sites, in the structure's order.", "The formation energy is relative to double hcp Pr, fcc Rh and grey Sn.", "Our list of phases has no other structure of this formula, so none was compared.", "Pr is calculated as trivalent, with its 4f electrons held in the core, so their moment and levels are left out. Its PAW file is pslibrary's, regenerated with an added f projector that was set by agreement with VASP.", "Holding 4f in the core leaves false steps in formation energy from one lanthanide to the next. The energy above the hull mostly cancels these steps. r²SCAN puts grey tin, the reference for Sn, about 0.1 eV per atom too far below white tin, the metal (against the real difference in Mehl et al., arXiv:2010.07168). So a metal's formation energy can be about 0.1 eV too high for each Sn atom, as our fit to measured intermetallics also finds, with a wide scatter. That changes its energy above the hull only where elemental Sn is a competing phase. A frozen 4f shell overstates the lanthanides' contraction.", "Its values with spin–orbit coupling are our DFT code's without it, plus the changes that VASP finds in r²SCAN, since our DFT code can't add it with our PAW files that hold 4f electrons in the core."], "values": {"formation_energy_eV_per_atom": -0.657, "energy_above_hull_meV_per_atom": 0, "band_gap_eV": 0.0, "states_at_fermi_level_per_eV_per_atom": 0.3, "unenhanced_sommerfeld_coefficient_mJ_per_K2_per_mol_of_atoms": 0.71, "density_g_per_cm3": 9.05, "volume_Å3_per_atom": 21.55, "magnetic_order_without_4f_moments": "none", "formation_energy_with_spin_orbit_eV_per_atom": -0.652, "band_gap_with_spin_orbit_eV": 0.0, "states_at_fermi_level_with_spin_orbit_per_eV_per_atom": 0.3, "dimensions_of_bonding": 3, "is_polar": false, "nearest_neighbours_Å": {"Rh–Sn": 2.7, "Pr–Sn": 3.18}, "neighbours": {"Pr": "10 Sn at 3.18 to 3.71 Å and 4 Rh (2 at 3.52 and 2 at 3.53 Å) [1 more Sn at 4.03 Å]", "Rh1 and Rh2": "7 Sn at 2.70 to 2.87 Å and 2 Pr at 3.52 to 3.53 Å", "Sn1": "4 Rh (1 at 2.70, 1 at 2.71 and 2 at 2.84 Å), 9 Sn at 3.09 to 3.73 Å and 1 Pr at 3.71 Å [1 more Pr at 4.03 Å]", "Sn2 and Sn4": "3 Rh at 2.70 to 2.78 Å, 4 Sn at 3.03 to 3.25 Å and 3 Pr at 3.18 to 3.41 Å", "Sn3": "4 Rh (1 at 2.76, 2 at 2.78 and 1 at 2.87 Å), 5 Sn (1 at 3.03, 2 at 3.25 and 2 at 3.34 Å) and 3 Pr (2 at 3.22 and 1 at 3.58 Å)"}, "lowest_mixture_of_other_formulas": [{"formula": "PrRh4Sn6", "space_group": "I-42m", "share_of_atoms": 0.511, "formation_energy_eV_per_atom": -0.614, "structure_is_from": "OQMD"}, {"formula": "Pr3Rh4Sn13", "space_group": "Pm-3n", "share_of_atoms": 0.286, "formation_energy_eV_per_atom": -0.582, "structure_is_from": "the Materials Project"}, {"formula": "Pr5Rh4Sn10", "space_group": "P4/mbm", "share_of_atoms": 0.204, "formation_energy_eV_per_atom": -0.799, "structure_is_from": "the Materials Project"}], "energy_above_that_mixture_meV_per_atom": -14}, "structure": {"cell": {"a": 18.576, "b": 4.497, "c": 7.222}, "sites": [["Pr", "4c", 0.1417, 0.25, 0.0004], ["Rh", "4c", 0.2121, 0.25, 0.5154], ["Rh", "4c", 0.4662, 0.25, 0.7529], ["Sn", "4c", 0.067, 0.25, 0.4773], ["Sn", "4c", 0.3038, 0.25, 0.2214], ["Sn", "4c", 0.3187, 0.25, 0.8031], ["Sn", "4c", 0.4687, 0.25, 0.3678]], "relaxed_in": "r²SCAN", "before_relaxation": {"source": "a calculated one from the Materials Project", "space_group": "Pnma", "cell": {"a": 18.598, "b": 4.505, "c": 7.219}, "sites": [["Pr", "4c", 0.1416, 0.25, 0.0008], ["Rh", "4c", 0.2123, 0.25, 0.516], ["Rh", "4c", 0.4659, 0.25, 0.7528], ["Sn", "4c", 0.0667, 0.25, 0.4768], ["Sn", "4c", 0.3041, 0.25, 0.2219], ["Sn", "4c", 0.3185, 0.25, 0.8037], ["Sn", "4c", 0.4687, 0.25, 0.3678]]}}, "notes_on_the_results": {"notes": ["The relaxed crystal is itself among the listed phases, one from the Materials Project, and the Materials Project or the COD lists a sample in its space group.", "No lower state came from starting with parallel spins."]}, "run_times": {"relaxation_and_ground_state": ["The learned potential PET-OMat, first guess at the structure, which DFT may not use (28 atoms): 11 s on 4 vCPUs (Intel Xeon).", "Our DFT code, r²SCAN single point, 4 runs (28 atoms): from 27 s (56 k-points, light settings) to 95 s (56 k-points, spin-polarised, light settings) on 4 vCPUs, summing to 3.4 min.", "Our DFT code, r²SCAN single point (28 atoms, 160 k-points): 19 s on 16 vCPUs (AMD EPYC).", "Our DFT code, r²SCAN relaxation (28 atoms, 60 k-points, 6 steps): 6 s on one H100 GPU.", "Our DFT code, r²SCAN single point with band energies (28 atoms, 84 k-points, bands at 108 k-points): 37 s on 16 vCPUs (AMD EPYC)."]}}